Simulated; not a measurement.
{"formula": "CuHg2BS4", "space_group": "I-4", "property": "Seebeck coefficient against doping and temperature", "of": {"carriers": "electrons"}, "method": {"name": "Boltzmann equation at a constant relaxation time, on r²SCAN's bands with spin–orbit coupling", "program": "The DFT code and BoltzTraP2 26.3.1", "known_error": "In our tests on 18 doped crystals with gaps under 1 eV in r²SCAN, it missed 76 measured coefficients by 24 μV/K in the median, and nine in ten by under 100."}, "notes": ["BoltzTraP2 interpolated the bands from 239 k-points that symmetry leaves distinct, and misses further points near the edges by about 2 meV.", "The undoped values hang on the gap, and the coefficient above all on the assumption that electrons and holes have the same relaxation time. At 300 K they hold only for a perfect crystal, since a real one's defects can outnumber so few carriers.", "Each mass is that of one parabolic band with as many electrons and the same conductivity or Seebeck coefficient. Those are of the electrons alone, and count the undoped crystal's own among them.", "The values without an axis are for grains of all orientations side by side.", "While one sign of carrier conducts, the coefficient depends on how the relaxation time changes with energy, and not on its length. The second set of values has scattering in proportion to the density of states, which in doped crystals missed measurements by more, nearly always falling short, and sometimes had the wrong sign.", "Doping only moves the Fermi level in the static crystal's bands, which is crude at 10²¹ per cm³. Phonon drag and polarons are left out, and whether the crystal can be so doped or so heated isn't calculated.", "The remaining notes are on the crystal's structure and ground state.", "r²SCAN puts Cu's and Ag's filled d levels too high, so such a compound's gap is typically 0.6 to 1.1 eV too narrow, and can close."], "caution": "Some of these results are doubtful; see the notes after them.", "structure": {"cell": {"a": 5.493, "c": 10.195}, "sites": [["Cu", "2a", 0, 0, 0], ["Hg", "2b", 0, 0, 0.5], ["Hg", "2c", 0, 0.5, 0.25], ["B", "2d", 0, 0.5, 0.75], ["S", "8g", 0.1786, 0.2794, 0.8638]], "relaxed_in": "r²SCAN", "starting_structure": "a calculated one from the Alexandria database"}, "values": {"net_doping_per_cm3": [1e+18, 1e+19, 1e+20, 1e+21], "seebeck_coefficient_microvolt_per_K": {"300 K": [-228, -84, -40, null], "600 K": [-304, -158, -91, null], "900 K": [-208, -214, -139, null]}, "seebeck_coefficient_with_scattering_by_density_of_states_microvolt_per_K": {"300 K": [-168, -38, 15, null], "600 K": [-246, -86, 11, null], "900 K": [-196, -126, -7, null]}, "seebeck_coefficient_by_axis_microvolt_per_K": {"a": {"300 K": [-228, -85, -43, null], "600 K": [-308, -160, -99, null], "900 K": [-229, -222, -149, null]}, "c": {"300 K": [-227, -83, -26, null], "600 K": [-287, -151, -56, null], "900 K": [-136, -181, -88, null]}}, "conductivity_over_relaxation_time_1e18_per_ohm_m_s": {"300 K": [0.21, 1.7, 9.9, null], "600 K": [0.19, 1.5, 9.7, null], "900 K": [0.64, 1.5, 9.2, null]}, "conductivity_over_relaxation_time_by_axis_1e18_per_ohm_m_s": {"a": {"300 K": [0.24, 2.0, 12, null], "600 K": [0.23, 1.8, 12, null], "900 K": [0.75, 1.7, 12, null]}, "c": {"300 K": [0.14, 1.1, 5.7, null], "600 K": [0.13, 0.99, 5.2, null], "900 K": [0.43, 0.9, 4.5, null]}}, "undoped_seebeck_coefficient_microvolt_per_K": {"300 K": -577, "600 K": -275, "900 K": -195}, "undoped_seebeck_coefficient_with_scattering_by_density_of_states_microvolt_per_K": {"300 K": -716, "600 K": -335, "900 K": -206}, "undoped_seebeck_coefficient_by_axis_microvolt_per_K": {"a": {"300 K": -622, "600 K": -301, "900 K": -219}, "c": {"300 K": -438, "600 K": -191, "900 K": -113}}, "undoped_conductivity_over_relaxation_time_1e18_per_ohm_m_s": {"300 K": 0.00033, "600 K": 0.074, "900 K": 0.58}, "undoped_conductivity_over_relaxation_time_by_axis_1e18_per_ohm_m_s": {"a": {"300 K": 0.00037, "600 K": 0.084, "900 K": 0.68}, "c": {"300 K": 0.00024, "600 K": 0.053, "900 K": 0.39}}, "undoped_carriers_of_each_sign_per_cm3": {"300 K": 1400000000000000.0, "600 K": 3.8e+17, "900 K": 3.8e+18}, "fermi_level_above_the_conduction_band_bottom_eV": {"300 K": [0.01, 0.12, 0.38, null], "600 K": [-0.06, 0.09, 0.35, null], "900 K": [-0.04, 0.05, 0.31, null]}, "conductivity_mass_in_electron_masses": {"300 K": [0.14, 0.17, 0.28, null], "600 K": [0.16, 0.19, 0.29, null], "900 K": [0.2, 0.22, 0.31, null]}, "seebeck_mass_in_electron_masses": {"300 K": [0.12, 0.14, 0.29, null], "600 K": [0.14, 0.15, 0.35, null], "900 K": [0.18, 0.2, 0.39, null]}, "highest_power_factor_over_relaxation_time_1e10_W_per_m_K2_s": {"300 K": 6.6, "600 K": 18, "900 K": 31}, "doping_at_that_power_factor_per_cm3": {"300 K": 3e+20, "600 K": 3e+20, "900 K": 4e+20}, "seebeck_coefficient_at_that_power_factor_microvolt_per_K": {"300 K": -55, "600 K": -88, "900 K": -110}, "with_a_coefficient_of_at_least_100_microvolt_per_K": {"highest_power_factor_over_relaxation_time_1e10_W_per_m_K2_s": {"300 K": 1.3, "600 K": 4.4}, "doping_at_that_power_factor_per_cm3": {"300 K": 4e+18, "600 K": 4e+19}, "seebeck_coefficient_at_that_power_factor_microvolt_per_K": {"300 K": -132, "600 K": -100}}, "gap_of_these_bands_eV": 0.43}, "ground_state": {"method": "r²SCAN", "program": "dft", "energy_above_hull_meV_per_atom": 34, "magnetic_order": "none"}, "notes_on_the_results": {"notes": ["The undoped crystal's own electrons and holes change the coefficient by 10 μV/K or more up to 10¹⁸ per cm³ at 600 K and up to 10¹⁹ at 900 K, and the second set's often at heavier doping and lower temperature too. Those values hang on the gap, and on giving electrons and holes the same relaxation time. r²SCAN usually makes a gap too narrow. HSE06 gives these bands a gap of 1.27 eV.", "The bands have a gap of 0.43 eV, against a gap of 0.44 eV without spin–orbit coupling.", "Within 0.3 eV of their bottom, the conduction bands have minima at Γ (one valley).", "A null Seebeck coefficient at one doping is where the Fermi level would lie over 0.5 eV beyond the gap, which wasn't calculated.", "The highest power factor is sought among the dopings of 10¹⁷ to 10²¹ per cm³ that give the coefficient the carriers' own sign, and leave the Fermi level within 0.5 eV of the gap. At 300, 600 and 900 K it is still rising at one of those limits. At 300 and 600 K its coefficient is under 100 μV/K in size, so the carriers' own conduction of heat would leave a poor thermoelectric."]}, "run_times": {"this_property": ["r²SCAN+SOC single point with band energies, 4 runs (8 atoms, 128 k-points): from 13 s (bands at 18 k-points) to 37 s (bands at 153 k-points) on 16 vCPUs (AMD EPYC), summing to 84 s.", "BoltzTraP2, band interpolation and Boltzmann transport (8 atoms, 10 bands, 239 irreducible k-points): 17 s on 4 vCPUs (AMD EPYC).", "BoltzTraP2, band interpolation and search for valleys (8 atoms, 10 bands, 239 irreducible k-points): 17 s on 4 vCPUs (AMD EPYC).", "Together these used 25 vCPU-minutes."]}}